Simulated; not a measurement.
{"formula": "MgP4", "space_group": "P4_12_12", "property": "relaxed structure and formation energy", "method": {"name": "r²SCAN", "program": "dft", "known_error": "On compounds other than oxides and halides in our tests, it missed measured formation enthalpies by 0.06 eV per atom and volumes by 1.6% on average. Its competing phases and elements may have used one too. Put on one zero, their energies agreed within 0.13 meV per atom in nine of ten, but about one magnetic run in fifty ended in another state."}, "notes": ["A learned potential took the relaxation's first steps, and DFT finished it. No distortion of lower symmetry was looked for, except any that an order of spins or orbitals brings, so the crystal may be unstable against one.", "The hull is built from a list of measured and predicted phases of these elements, in the same method. Most of those were relaxed by a learned potential and then loosely by DFT, which in a few left the potential's cell as it was.", "A label such as P1 counts that element's sites, in the structure's order.", "The formation energy is relative to hcp Mg and black P (measured enthalpies usually start from red P or else from white P, which lies higher).", "The gap in r²SCAN is typically 20 to 30% too narrow, by our tests."], "caution": "Some of these results are doubtful; see the notes after them.", "structure": {"cell": {"a": 5.135, "c": 14.955}, "sites": [["Mg", "4a", 0.2019, 0.2019, 0], ["P", "8b", -0.0006, 0.0978, 0.6248], ["P", "8b", 0.0843, 0.6836, 0.8003]], "relaxed_in": "r²SCAN", "before_relaxation": {"source": "a guess, made by putting other elements into another crystal's structure, and relaxing or resizing it with learned potentials", "space_group": "P4_12_12", "cell": {"a": 5.135, "c": 15.021}, "sites": [["Mg", "4a", 0.2035, 0.2035, 0], ["P", "8b", 0, 0.0993, 0.6239], ["P", "8b", 0.0811, 0.6856, 0.8001]]}}, "values": {"formation_energy_eV_per_atom": -0.397, "energy_above_hull_meV_per_atom": 0, "cohesive_energy_eV_per_atom": 3.45, "band_gap_eV": 1.67, "gap_is_direct": false, "least_direct_gap_eV": 1.69, "density_g_per_cm3": 2.5, "volume_Å3_per_atom": 19.71, "magnetic_order": "none", "dimensions_of_bonding": 3, "is_polar": false, "nearest_neighbours_Å": {"P–P": 2.19, "Mg–P": 2.63}, "neighbours": {"Mg": "6 P (4 at 2.63 and 2 at 2.89 Å) [MgP₆ octahedron, angles 87 to 93°]", "P1": "2 P at 2.19 Å (105° apart) and 2 Mg at 2.63 Å", "P2": "3 P (2 at 2.19 and 1 at 2.26 Å) and 1 Mg at 2.89 Å"}, "lowest_mixture_of_other_formulas": [{"formula": "MgP2", "space_group": "P4_32_12", "share_of_atoms": 0.6, "formation_energy_eV_per_atom": -0.481, "structure_is_by_analogy": true}, {"formula": "P", "share_of_atoms": 0.4}], "energy_above_that_mixture_meV_per_atom": -109}, "measured": ["Measured on MgP4 (CdP4 type, P21/c): density 2.56 g/cm³ (powder, directly measured density).", "Measured on MgP4 (P21/c): volume 19.46 Å³/atom (diffraction)."], "notes_on_the_results": {"notes": ["Through its 6 P, Mg shares corners with 4 Mg (Mg–P–Mg 120°).", "Another structure of this formula, a measured one (COD 1528274) in space group P2_1/c, lies 2 meV per atom below the crystal, which counts as a tie, and has nearly the same volume.", "The relaxed crystal is itself among the listed phases, one built by analogy with a form of MgAs₄.", "No moments survive from a start with parallel spins.", "The band gap is indirect, from Γ to a point near k = (0.08, 0.04, 0.25). At their nearest, the two edges' k-points lie 0.16 Å⁻¹ apart. The least direct gap lies at a point near k = (0.08, 0.04, 0.25). Here k is in the reciprocal axes of the conventional cell."]}, "run_times": {"relaxation_and_ground_state": ["The learned potential PET-MAD, first guess at the structure, which DFT may not use (20 atoms): 11 s on 4 vCPUs (Intel Xeon).", "r²SCAN single point, 2 runs (20 atoms): 20 s (100 k-points) and 31 s (32 k-points, spin-polarised) on 4 vCPUs (AMD EPYC).", "r²SCAN relaxation (20 atoms, 32 k-points, 5 steps): 26 s on 4 vCPUs (AMD EPYC).", "r²SCAN single point with band energies (20 atoms, 32 k-points, bands at 25 k-points): 9 s on 16 vCPUs (AMD EPYC).", "r²SCAN single point with band energies (20 atoms, 32 k-points, bands at 18 k-points): 22 s on 4 vCPUs (AMD EPYC).", "Together these used 9.7 vCPU-minutes."]}}